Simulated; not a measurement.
{"formula": "V4Ru4Rh5", "space_group": "I4/m", "property": "Bader charges", "method": {"name": "r²SCAN, with Bader's analysis of the density", "program": "our DFT code", "known_error": "In our tests on over 100 crystals, our DFT code's and VASP's mean charges of an element differed by 0.01 e in the median, and by about 0.3 e at most, in perchlorates, where our DFT code's match a calculation with all the electrons."}, "notes": ["Sites are numbered by element in the order of the structure's list, and are given only where an element's atoms differ by 0.05 e or more.", "A Bader charge is not an oxidation state: in a salt it's usually smaller, and in an alloy it also counts how the atoms share the space.", "Our own script averages the atoms' charges, and gives any maximum of the density on a bond between two like atoms of a non-metal or metalloid to those atoms.", "Electrons between the atoms, as in an electride, count as an atom's unless the density has a maximum there."], "values": {"mean_charges_e": {"V": 1.17, "Ru": -0.41, "Rh": -0.61}, "charges_of_unlike_sites_e": {"Rh1": -0.53, "Rh2": -0.64}, "mean_basin_volumes_Å3": {"V": 9.4, "Ru": 15.3, "Rh": 15.4}}, "structure": {"cell": {"a": 9.61, "c": 3.797}, "sites": [["V", "8h", 0.1371, 0.2322, 0], ["Ru", "8h", 0.0875, 0.6117, 0], ["Rh", "2a", 0, 0, 0], ["Rh", "8h", 0.3085, 0.45, 0]], "relaxed_in": "r²SCAN", "starting_structure": "a calculated one from the Alexandria database"}, "ground_state": {"method": "r²SCAN", "program": "our DFT code", "energy_above_hull_meV_per_atom": 87, "magnetic_order": "none"}, "run_times": {"this_property": ["Our DFT code, r²SCAN single point with Bader charges (13 atoms, 648 k-points): 29 s on 16 vCPUs (Intel Xeon)."]}}